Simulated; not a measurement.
{"formula": "ScPd6Si4", "space_group": "P-6m2", "property": "Bader charges", "method": {"name": "r²SCAN, with Bader's analysis of the density", "program": "our DFT code", "known_error": "In our tests on over 100 crystals, our DFT code's and VASP's mean charges of an element differed by 0.01 e in the median, and by about 0.3 e at most, in perchlorates, where our DFT code's match a calculation with all the electrons."}, "notes": ["Sites are numbered by element in the order of the structure's list, and are given only where an element's atoms differ by 0.05 e or more.", "A Bader charge is not an oxidation state: in a salt it's usually smaller, and in an alloy it also counts how the atoms share the space.", "Our own script averages the atoms' charges, and gives any maximum of the density on a bond between two like atoms of a non-metal or metalloid to those atoms.", "Electrons between the atoms, as in an electride, count as an atom's unless the density has a maximum there."], "structure": {"cell": {"a": 7.139, "c": 3.723}, "sites": [["Sc", "1a", 0, 0, 0], ["Pd", "3j", 0.5345, 0.4655, 0], ["Pd", "3k", 0.1954, 0.8046, 0.5], ["Si", "1c", "1/3", "2/3", 0], ["Si", "3k", 0.8125, 0.1875, 0.5]], "relaxed_in": "r²SCAN", "starting_structure": "a calculated one from the Alexandria database"}, "values": {"mean_charges_e": {"Sc": 1.64, "Pd": -0.63, "Si": 0.54}, "charges_of_unlike_sites_e": {"Pd1": -0.49, "Pd2": -0.78, "Si1": 0.66, "Si2": 0.5}, "mean_basin_volumes_Å3": {"Sc": 11.5, "Pd": 17.1, "Si": 12.5}}, "ground_state": {"method": "r²SCAN", "program": "our DFT code", "energy_above_hull_meV_per_atom": 1, "magnetic_order": "none"}, "run_times": {"this_property": ["Our DFT code, r²SCAN single point with Bader charges (11 atoms, 637 k-points): 47 s on 4 vCPUs (AMD EPYC)."]}}